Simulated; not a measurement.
{"formula": "Sr3NiPtO6", "space_group": "R-3c", "property": "refractive index and optical absorption", "method": {"name": "r²SCAN+U by independent particles, moved to HSE06's gap, without excitons, local fields, phonons or spin–orbit coupling", "program": "dft", "known_error": "We have no test on magnets, and in our tests on 54 other crystals with direct gaps over 1.2 eV, it missed the refractive index measured below the gap by 3% on average."}, "notes": ["In a magnet one shift for all transitions is crude, and those within an ion's own shell, which colour many such crystals, are missing. If p, d or f levels of Pt form a band edge, spin–orbit coupling mixes them, which can brighten a weak or forbidden transition, though not one that parity forbids.", "Spin–orbit coupling, which is left out, narrows the band gap by an estimated 0.12 eV, and may move the onsets by as much.", "The onsets share the error of HSE06's gap. In our tests on 44 magnetic insulators of 3d metals, HSE06 missed the measured gap, mostly an edge of absorption, by 0.7 eV on average, and was usually too wide.", "Coordinates of k are in the reciprocal axes of the conventional cell.", "The remaining notes are on the crystal's structure and ground state.", "In our tests on oxides of divalent Mn or Ni, the gap in r²SCAN with a U was mostly too narrow, by up to 1.8 eV.", "With spin–orbit coupling a gap in r²SCAN+U is usually too narrow, so it needn't be nearer the real one than the gap without.", "r²SCAN+U can choose the wrong magnetic order, or give one to a crystal that really has none."], "caution": "The crystal's structure or ground state is in some doubt; see the notes after the results.", "values": {"refractive_index_at_long_wavelengths": 2.06, "electronic_permittivity": 4.24, "refractive_index_at_589_nm": 2.11, "refractive_index_at_589_nm_by_polarisation": {"across c": 2.07, "along c": 2.18}, "birefringence_at_long_wavelengths": 0.094, "birefringence_at_589_nm": 0.106, "abbe_number": 30, "onset_of_direct_absorption_at_1_per_μm_eV": 4.36, "onset_above_band_gap_eV": 0.17, "onset_of_direct_absorption_at_10_per_μm_eV": 4.9, "direct_absorption_at_589_nm_per_μm": 0, "efficiency_of_an_ideal_solar_cell_0.5_μm_thick_by_direct_absorption_percent": 0.0}, "structure": {"cell": {"a": 9.59, "c": 11.201}, "sites": [["Sr", "18e", 0.3648, 0, 0.25], ["Ni", "6a", 0, 0, 0.25], ["Pt", "6b", 0, 0, 0], ["O", "36f", 0.0258, 0.1744, 0.3852]], "relaxed_in": "r²SCAN+U (U = 2.4 eV on Ni)", "starting_structure": "a calculated one from the Materials Project"}, "ground_state": {"method": "r²SCAN+U", "program": "dft", "energy_above_hull_meV_per_atom": 0, "magnetic_order": "ferromagnetic", "kind_of_order_is_decided_in_this_method": false}, "notes_on_the_results": {"notes": ["Every transition is moved up by 1.31 eV, which makes the least direct gap 4.32 eV, as in HSE06. The band gap in HSE06 is 4.19 eV, and without a phonon or the flip of a spin nothing is absorbed between the two.", "The transition across r²SCAN+U's least direct gap, at a point near k = (0.41, 0.59, 0.09), is weak: its Kane energy 2|p|²/m is 0.03 eV, as a mean over polarisations (0.02 across c and 0.05 along c). The first transition at that point whose mean Kane energy is 1 eV or more lies 1.75 eV higher.", "The polarisations' onsets lie close together: their spread, from where one reaches 1 per μm to where all do, is 0.02 eV.", "Up to 11 eV, the mean ε₂, smoothed, has peaks of 5.4 at 6.3 eV, 7.8 at 7.4 eV, 4.1 at 8.6 eV and 3.8 at 10.2 eV.", "The remaining notes are on the crystal's structure and ground state.", "The magnetic order is undecided, since the lowest states are too close to rank with confidence.", "The gap depends on the order: in r²SCAN+U and on the same k-points, another state, with opposed spins and no net moment, has a gap that is 0.13 eV wider."]}, "run_times": {"this_property": ["HSE06 single point with band energies (22 atoms, 3×3×3 k-mesh, bands at 3 k-points, spin-polarised): 3.6 min on 16 vCPUs (AMD EPYC).", "r²SCAN+U single point with independent-particle optics, 2 runs (22 atoms, 128 k-points, spin-polarised): 27 s (1 k-point for the optics, 85 empty bands) and 11 min (115 empty bands) on 16 vCPUs (AMD EPYC).", "Together these used 4.0 vCPU-hours."]}}